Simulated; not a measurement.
{"formula": "RuBr4", "space_group": "P2/m", "property": "Mössbauer parameters", "of": {"nucleus": "99Ru"}, "method": {"name": "r²SCAN+rVV10", "program": "dft", "known_error": "In our tests its isomer shifts missed 11 measured ones by 0.06 mm/s on average, of a range of 1.9."}, "notes": ["The parameters are for atoms at rest. Velocities are for the γ ray of 89.4 keV. The coupling is eQVzz, for the excited level's tabulated quadrupole moment Q of +231 mb (Stone, IAEA, INDC(NDS)-0833, 2021).", "The hyperfine field rests on the calculated magnetic order, leaves out its orbital and dipolar parts, which can be as large, and isn't given as a value. In our tests on two oxides, with parallel spins, it was 0.9 and 2.9 times the measured one.", "The isomer shift is against Ru metal, from the density at the nucleus by a straight line that is fitted to the measured shifts of 11 sites. Four of those are complex ions, which we calculated in salts of our own choice. We haven't compared this nucleus's calculated couplings with measured ones.", "The gradients are those of the magnetic state, whose order, uneven filling of the orbitals or slight distortion can give a site a gradient or an asymmetry that the structure's symmetry forbids.", "The gradient at Ru depends on how its open d shell is filled, which spin–orbit coupling, left out here, can change. In our tests on four salts of Fe with nearly degenerate d orbitals, the splittings were mostly 1.6 to 3 times too large.", "The remaining notes are on the crystal's structure and ground state.", "Without a U, the gap in r²SCAN+rVV10 of a compound with moments on an open d shell can be several times too narrow.", "r²SCAN+rVV10 can choose the wrong magnetic order, or give one to a crystal that really has none."], "caution": "The crystal's structure or ground state is in some doubt; see the notes after the results.", "values": {"sites": {"Ru": {"isomer_shift_mm_per_s": -0.47, "quadrupole_coupling_mm_per_s": 0.49, "Vzz_1e21_V_per_m2": 6.34, "asymmetry": 0.43, "Vzz_axis": "towards a neighbouring Br", "contact_hyperfine_field_T": null}}}, "structure": {"cell": {"a": 5.875, "b": 3.715, "c": 6.222, "beta": 92.31}, "sites": [["Ru", "1a", 0, 0, 0], ["Br", "2m", 0.262, 0, 0.3092], ["Br", "2n", 0.2226, 0.5, 0.8332]], "relaxed_in": "r²SCAN+rVV10", "starting_structure": "a calculated one from the Alexandria database"}, "ground_state": {"method": "r²SCAN+rVV10", "program": "dft", "energy_above_hull_meV_per_atom": 0, "magnetic_order": "antiferromagnetic"}, "notes_on_the_results": {"notes": ["At Ru the calculation gives a contact hyperfine field of size 26.9 T.", "By Löwdin's projections, Ru's d orbitals hold 6.80 electrons, and dxy + dx²−y² − (dxz + dyz)/2 − dz² is +0.42, with z along the axis of Vzz. These counts move charge from anions to cations, so they compare only between sites with like neighbours, and to about 0.03 electron. A positive imbalance makes Vzz more positive, but uneven p orbitals, which aren't counted, often outweigh it.", "The remaining notes are on the crystal's structure and ground state.", "In its magnetic order, a distortion shifts atoms by up to 0.01 Å, which is averaged out in the structure that is given.", "The ground state leaves out spin–orbit coupling, which is strong on Ru, and can change or remove the moments, and with them the order and any gap."]}, "run_times": {"this_property": ["r²SCAN+rVV10 single point with electric field gradients (20 atoms, 80 k-points, spin-polarised): 40 s on 16 vCPUs (Intel Xeon).", "r²SCAN+rVV10 single point (20 atoms, 80 k-points, spin-polarised): 66 s on 16 vCPUs (Intel Xeon).", "Together these used 28 vCPU-minutes."]}}